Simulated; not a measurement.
{"formula": "CuAg2", "space_group": "I4/mmm", "property": "orbital make-up of the electronic states", "method": {"name": "r²SCAN, with Löwdin's projections of the states", "program": "our DFT code", "known_error": "In our tests on 61 crystals, our DFT code and VASP agreed within 0.05 eV on a centre and 1 point on a share nine times in ten, but another choice of orbitals often changes a share by 10 to 60% of itself, and typically moves a centre by 0.1 eV, or by 0.3 for an early metal's d and 0.7 for a metal's p."}, "notes": ["Our DFT code projects the states on free atoms' orbitals, made orthogonal by Löwdin's method, and our own script averages over energy, so counts and shares are approximate.", "A shell's centre is the mean energy of the middle 80% of its filled states, over all its element's atoms, and its marks are the means around their 10% and 90% points. Its count includes its share of the bonds, so a formally empty shell has one too.", "Energies are from the Fermi level, and states are counted down to −12 eV. A shell may have gaps between its marks, so its centre is a mean and needn't be a level. Weight in a distant band can pull a mark far out, and the centre too.", "Densities of states are of both spins, and are converged to about 5%, except beside narrow peaks and in dips. Those at the Fermi level are averaged over about 0.1 eV, so beside a steep edge they take in its tail.", "The remaining notes are on the crystal's structure and ground state.", "Another structure of this formula, one from OQMD in space group I4/mmm too but with its atoms arranged differently, lies 21 meV per atom below the crystal."], "caution": "Some of these results are doubtful; see the notes after them.", "structure": {"cell": {"a": 2.865, "c": 33.63}, "sites": [["Cu", "2a", 0, 0, 0], ["Cu", "4e", 0, 0, 0.2293], ["Ag", "4e", 0, 0, 0.1145], ["Ag", "4e", 0, 0, 0.3233], ["Ag", "4e", 0, 0, 0.4476]], "relaxed_in": "r²SCAN", "starting_structure": "a calculated one from the Open Quantum Materials Database"}, "values": {"filled_shells": {"Cu 3d": {"electrons_per_atom": 9.8, "centre_eV": -2.7, "lower_mark_eV": -4.3, "upper_mark_eV": -1.9}, "Ag 4d": {"electrons_per_atom": 9.9, "centre_eV": -4.9, "lower_mark_eV": -6.3, "upper_mark_eV": -3.3}}, "states_at_the_fermi_level_per_eV_per_atom": 0.27, "mean_states_per_eV_per_atom_in_ranges_from_the_fermi_level": {"−1.5 to 0 eV": 0.27, "−0.3 to 0 eV": 0.27, "0 to 0.3 eV": 0.27, "0 to 1.5 eV": 0.26}, "shares_at_the_fermi_level_percent": {"Cu 3d": 10, "Ag 4d": 10, "the rest": 79}, "states_at_the_fermi_level_per_eV_per_atom_of_its_element": {"Cu 3d": 0.085, "Ag 4d": 0.042}}, "ground_state": {"method": "r²SCAN", "program": "our DFT code", "energy_above_hull_meV_per_atom": 62, "magnetic_order": "none"}, "notes_on_the_results": {"notes": ["Within 1.5 eV of the Fermi level the density of states, per eV and atom and averaged over about 0.1 eV, is highest (0.32) at the lower end of that range. Within 1.5 eV of the Fermi level it is lowest (0.25) at +1.30 eV.", "The rest of the states lies in shells that aren't named, such as most elements' outer s, or in no orbital, as between the atoms. At the Fermi level it is so large that the named shells are a poor description. Most metals' empty p shells aren't projected on, so their neighbours' counts and shares take in part of that weight."]}, "run_times": {"this_property": ["Our DFT code, r²SCAN single point with density of states (9 atoms, 12×12×12 k-mesh, 23×23×23 k-mesh for the density of states): 2.2 min on 16 vCPUs (Intel Xeon)."]}}